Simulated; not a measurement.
{"formula": "Pb3O4", "space_group": "P4_2/mbc", "property": "self-trapping of a carrier as a small polaron", "of": {"carrier": "electron"}, "method": {"name": "r²SCAN supercell at one k-point, searched from several distortions in PBEsol, with the carrier's self-interaction avoided by taking its energy from an orbital of the distorted, neutral cell and its forces from a run with a twentieth of it, and corrected for the cell's size", "program": "VASP 6.6.1, with our DFT code for the permittivities, and pydefect 0.10.1 for the correction", "known_error": "In 34 cases in oxides and halides, of which only three were free holes, it agreed with measurement on whether a carrier traps itself."}, "notes": ["A starting distortion around a single atom was calculated for Pb, and for no other element.", "The values leave out spin–orbit coupling.", "The remaining notes are on the crystal's structure and ground state.", "The gap in r²SCAN is typically 20 to 30% too narrow, by our tests."], "structure": {"cell": {"a": 8.902, "c": 6.631}, "sites": [["Pb", "4d", 0, 0.5, 0.25], ["Pb", "8h", 0.1453, 0.1641, 0], ["O", "8g", 0.3289, 0.8289, 0.25], ["O", "8h", 0.0945, 0.6342, 0]], "relaxed_in": "r²SCAN", "starting_structure": "a measured one from the Crystallography Open Database"}, "values": {"trapping_energy_eV": 0.0}, "ground_state": {"method": "r²SCAN", "program": "our DFT code", "energy_above_hull_meV_per_atom": 0, "magnetic_order": "none"}, "notes_on_the_results": {"notes": ["The supercell has 56 atoms, and its images lie 11.1 Å apart. In that cell, at one mean-value k-point, away from Γ, VASP relaxed four starting distortions with PBEsol, and then with r²SCAN the lowest that stayed localised and the likeliest that didn't. In r²SCAN, at that k-point, the undistorted cell's lowest empty orbital is 54% on O and 46% on Pb, counting only what lies within spheres about the atoms, which would miss much of it if it is s-like. The electron's level is the energy of the lowest empty orbital of the distorted, neutral cell.", "A localised electron is only metastable, and costs 0.04 eV more than a free one at the conduction-band bottom. So the trapping energy is given as 0, though that cost is within this method's error. Its level lies 0.96 eV below that edge, and the distortion costs 1.00 eV.", "28% of its orbital is on one Pb, with 59% in all on six O nearby. The Pb's 6 bonds to O, of 2.16 to 2.21 Å, lengthen by between 0.13 and 0.15 Å.", "These energies already include pydefect's correction for the cell's small size, mostly for the ions' polarisation beyond it. It lowers the electron's energy by 0.25 eV and deepens its level by 0.49 eV, but those parts depend on the supercell, and only the totals belong to the crystal. The correction uses a high-frequency permittivity of 5.2 to 5.3 by axis, and a static permittivity of 14.4 to 16.2 by axis."]}, "run_times": {"this_property": ["Our DFT code, r²SCAN single point (28 atoms, 16 k-points): 15 s on 4 vCPUs (Intel Xeon 6975P-C).", "Our DFT code, r²SCAN DFPT Γ-point phonons, permittivity and Born charges with their ground state (28 atoms, 36 k-points, further k-points of its own for the field's response): 6.3 min on 4 vCPUs (Intel Xeon 6975P-C).", "pydefect, finite-size charge corrections, 3 runs: 3 s each on 4 vCPUs (AMD EPYC), summing to 9 s."]}}